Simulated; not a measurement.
{"formula": "SiB6", "space_group": "Pm-3m", "property": "the elastic constants, and the bulk, shear and Young's moduli", "method": {"name": "small strains, starting from the crystal as relaxed in BEEF-vdW", "program": "VASP 6.6.1", "run_in": "BEEF-vdW", "as_run": ["VASP strained the relaxed crystal, in BEEF-vdW."], "by_quantity": ["elastic constant C₁₁, elastic constant C₁₂, elastic constant C₁₃, elastic constant C₃₃, elastic constant C₄₄, elastic constant C₆₆: BEEF-vdW; from a calculation that gave no moduli"], "in_general": "The cell is strained slightly along each independent direction, its atoms are relaxed, and the elastic constants are read from the stresses, in the ground state's own method and magnetic order. The moduli are Hill's means for a dense polycrystal at 0 K. They say how a perfect crystal gives at first, and nothing of when it yields or breaks. Our DFT code, VASP or ABINIT gives the forces and stresses, and our own scripts fit the constants to them. Outside our DFT code they also relax the atoms, and they correct VASP's stress for its cutoff."}, "notes": ["VASP strained the relaxed crystal, in BEEF-vdW."], "caution": "Some of these results are doubtful; see the notes after them.", "structure": {"cell": {"a": 4.14}, "sites": [["Si", "1a", 0, 0, 0], ["B", "6f", 0.1998, 0.5, 0.5]], "relaxed_in": "BEEF-vdW", "starting_structure": "a calculated one from the Materials Project"}, "values": {"bulk_modulus_in_GPa": null, "shear_modulus_in_GPa": null, "Young's_modulus_in_GPa": null}, "notes_on_the_results": {"notes": ["Elastic constants in GPa (atoms relaxed under strains of about 2%): C₁₁ = 399, C₁₂ = 21.1, C₄₄ = −10.2.", "The crystal is mechanically unstable, and has no moduli: the strain ε₆ lowers its energy."], "on_the_method": {"caveats": ["The crystal is mechanically unstable, and has no moduli: the strain ε₆ lowers its energy.", "This cubic structure comes from an early report, and calculations find it mechanically unstable. Real SiB₆ is a far larger, disordered orthorhombic crystal."]}}, "run_times": {"this_calculation": ["The learned potential PET-OMat, finite-difference Hessian to precondition DFT's relaxation, 2 runs (7 atoms): 10 to 11 s each on 4 vCPUs (AMD EPYC).", "VASP, BEEF-vdW relaxation in a fixed cell for the elastic constants, 2 runs (7 atoms, 16×16×16 k-mesh, 3 steps): 3.5 to 3.9 min each on 16 vCPUs (AMD EPYC).", "Together these used 2.0 vCPU-hours."]}}